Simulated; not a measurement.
{"formula": "Ba2HfSe4", "space_group": "I4/mmm", "property": "Seebeck coefficient against doping and temperature", "of": {"carriers": "holes"}, "method": {"name": "Boltzmann equation at a constant relaxation time, on r²SCAN's bands with spin–orbit coupling and without rVV10", "program": "The DFT code and BoltzTraP2 26.3.1", "known_error": "In our tests on 18 doped crystals with gaps under 1 eV in r²SCAN, it missed 76 measured coefficients by 24 μV/K in the median, and nine in ten by under 100. Our checks add no k-points between the lines that a note describes, so a value can occasionally be off by several times what they show, above all where many bands cross near an edge, as in a supercell."}, "notes": ["Each mass is that of one parabolic band with as many holes and the same conductivity or Seebeck coefficient. Those are of the holes alone, and count the undoped crystal's own among them.", "The values without an axis are for grains of all orientations side by side.", "While one sign of carrier conducts, the coefficient depends on how the relaxation time changes with energy, and not on its length. The second set of values has scattering in proportion to the density of states, which in doped crystals missed measurements by more, nearly always falling short, and sometimes had the wrong sign.", "Doping only moves the Fermi level in the static crystal's bands, which is crude at 10²¹ per cm³. Phonon drag and polarons are left out, and whether the crystal can be so doped or so heated isn't calculated."], "caution": "Some of these results are doubtful; see the notes after them.", "structure": {"cell": {"a": 5.135, "c": 16.347}, "sites": [["Ba", "4e", 0, 0, 0.3585], ["Hf", "2a", 0, 0, 0], ["Se", "4c", 0, 0.5, 0], ["Se", "4e", 0, 0, 0.1643]], "relaxed_in": "r²SCAN+rVV10", "starting_structure": "a calculated one from the Alexandria database"}, "values": {"net_doping_per_cm3": [1e+18, 1e+19, 1e+20, 1e+21], "seebeck_coefficient_microvolt_per_K": {"300 K": [592, 395, 210, 82], "600 K": [685, 505, 311, 139], "900 K": [-182, 466, 363, 177]}, "seebeck_coefficient_with_scattering_by_density_of_states_microvolt_per_K": {"300 K": [515, 319, 140, 13], "600 K": [478, 420, 228, 61], "900 K": [-493, -104, 278, 110]}, "seebeck_coefficient_by_axis_microvolt_per_K": {"a": {"300 K": [601, 404, 220, 93], "600 K": [685, 522, 328, 156], "900 K": [-313, 413, 379, 192]}, "c": {"300 K": [584, 387, 201, 70], "600 K": [686, 488, 293, 119], "900 K": [686, 540, 344, 156]}}, "conductivity_over_relaxation_time_1e18_per_ohm_m_s": {"300 K": [0.033, 0.33, 3.2, 25], "600 K": [0.026, 0.25, 2.5, 20], "900 K": [0.12, 0.21, 1.8, 16]}, "conductivity_over_relaxation_time_by_axis_1e18_per_ohm_m_s": {"a": {"300 K": [0.022, 0.22, 2.2, 20], "600 K": [0.02, 0.19, 1.9, 17], "900 K": [0.16, 0.18, 1.5, 14]}, "c": {"300 K": [0.054, 0.54, 5.1, 36], "600 K": [0.038, 0.38, 3.6, 27], "900 K": [0.047, 0.26, 2.5, 20]}}, "undoped_seebeck_coefficient_microvolt_per_K": {"600 K": -425, "900 K": -314}, "undoped_seebeck_coefficient_with_scattering_by_density_of_states_microvolt_per_K": {"600 K": -699, "900 K": -479}, "undoped_seebeck_coefficient_by_axis_microvolt_per_K": {"a": {"600 K": -568, "900 K": -393}, "c": {"600 K": 942, "900 K": 719}}, "undoped_conductivity_over_relaxation_time_1e18_per_ohm_m_s": {"600 K": 0.0066, "900 K": 0.15}, "undoped_conductivity_over_relaxation_time_by_axis_1e18_per_ohm_m_s": {"a": {"600 K": 0.0089, "900 K": 0.21}, "c": {"600 K": 0.0019, "900 K": 0.032}}, "undoped_carriers_of_each_sign_per_cm3": {"600 K": 5e+16, "900 K": 1.2e+18}, "fermi_level_below_the_valence_band_top_eV": {"300 K": [-0.11, -0.05, 0.02, 0.14], "600 K": [-0.29, -0.17, -0.05, 0.1], "900 K": [-0.45, -0.32, -0.14, 0.06]}, "conductivity_mass_in_electron_masses": {"300 K": [0.86, 0.86, 0.89, 1.1], "600 K": [1.1, 1.1, 1.1, 1.4], "900 K": [1.5, 1.5, 1.5, 1.8]}, "seebeck_mass_in_electron_masses": {"300 K": [2.1, 2.2, 2.3, 2.9], "600 K": [2.5, 2.5, 2.6, 2.7], "900 K": [2.6, 2.6, 2.6, 2.6]}, "highest_power_factor_over_relaxation_time_1e10_W_per_m_K2_s": {"300 K": 17, "600 K": 40, "900 K": 50}, "doping_at_that_power_factor_per_cm3": {"300 K": 8e+20, "600 K": 7e+20, "900 K": 1e+21}, "seebeck_coefficient_at_that_power_factor_microvolt_per_K": {"300 K": 89, "600 K": 160, "900 K": 180}, "with_a_coefficient_of_at_least_100_microvolt_per_K": {"highest_power_factor_over_relaxation_time_1e10_W_per_m_K2_s": {"300 K": 17}, "doping_at_that_power_factor_per_cm3": {"300 K": 5e+20}, "seebeck_coefficient_at_that_power_factor_microvolt_per_K": {"300 K": 110}}, "gap_of_these_bands_eV": 0.79}, "ground_state": {"method": "r²SCAN+rVV10", "program": "dft", "energy_above_hull_meV_per_atom": 40, "magnetic_order": "none"}, "notes_on_the_results": {"notes": ["The undoped crystal's own electrons and holes change the coefficient by 10 μV/K or more up to 10¹⁸ per cm³ at 600 K and up to 10¹⁹ at 900 K, and the second set's often at heavier doping and lower temperature too. Those values, of which some even have their sign reversed, hang on the gap, and on giving electrons and holes the same relaxation time. r²SCAN usually makes a gap too narrow. HSE06 gives these bands a gap of 1.12 eV.", "The bands have a gap of 0.79 eV, against a gap of 0.82 eV without spin–orbit coupling.", "Within 0.3 eV of their top, the valence bands have maxima at the zone-boundary point k = (0.5, 0.5, 0) (2 valleys), at Γ (one valley, shared by 2 bands, 0.03 eV lower), at the zone-boundary point k = (0.5, 0.5, 0) (2 valleys, 0.14 eV lower) and at a point near k = (0.31, 0, 1) (4 valleys, 0.17 eV lower). Here k is in the reciprocal axes of the conventional cell. Valleys with a barrier of under 15 meV between them count as one. Where two bands cross, the interpolation can make the crossing look like a valley.", "The sums count the calculated bands' states within 1.2 eV of the band edges, with BoltzTraP2's limit on the Fermi function's argument (fd._FD_XMAX) set to 60. For the second set, our script finds the mean squared velocity at each energy in bins of 0.005 meV, on up to eight randomly shifted k-meshes.", "BoltzTraP2 interpolated the bands from 431 k-points that symmetry leaves distinct, and misses further points near the edges by about 1 meV. The crystal's lattice planes lie up to 8.2 Å apart, so each k-point near a band edge was put on a line of 16 across the zone, at right angles to those planes. As a check, the sums were repeated with lines of half as many, and with a Fourier series that is smoother from one line to the next, each time with other random shifts. That changes the given tables of Seebeck coefficients and conductivities by 1% or less, with a coefficient's size taken as at least 86 μV/K and at most 500.", "The undoped values hang on the gap, and the coefficient above all on the assumption that electrons and holes have the same relaxation time. At 600 K they hold only for a perfect crystal, since a real one's defects can outnumber so few carriers. At 300 K so few carriers cross the gap that they aren't given.", "The highest power factor is sought among the dopings of 10¹⁷ to 10²¹ per cm³ that give the coefficient the carriers' own sign, and leave the Fermi level within 0.5 eV of the gap. At 300 K its coefficient is under 100 μV/K in size, so the carriers' own conduction of heat would leave a poor thermoelectric.", "The remaining notes are on the crystal's structure and ground state.", "At its size, the gap in r²SCAN+rVV10 is typically 20 to 40% too narrow, by our tests, and can be under half the real one."]}, "run_times": {"this_property": ["r²SCAN single point, 2 runs (7 atoms): 7 s (75 k-points) and 9 s (200 k-points) on 4 vCPUs (AMD EPYC).", "r²SCAN single point with band energies, 4 runs (7 atoms, 100 k-points): from 7 s (bands at 14 k-points) to 16 s (bands at 61 k-points) on 4 vCPUs (AMD EPYC), summing to 46 s.", "r²SCAN+SOC single point with band energies, 4 runs (7 atoms, 100 k-points): from 15 s (bands at 27 k-points) to 27 s (bands at 33 k-points) on 16 vCPUs, summing to 79 s.", "r²SCAN+SOC single point with band energies (7 atoms, 100 k-points, bands at 225 k-points): 3.2 min on 4 vCPUs (Intel Xeon).", "BoltzTraP2, band interpolation and Boltzmann transport, 3 runs (7 atoms, 8 bands): from 12 s (431 irreducible k-points) to 20 s (319 irreducible k-points) on 4 vCPUs (AMD EPYC), summing to 48 s.", "BoltzTraP2, band interpolation and search for valleys (7 atoms, 8 bands, 212 irreducible k-points): 7 s on 4 vCPUs (AMD EPYC).", "Together these used 42 vCPU-minutes."]}}